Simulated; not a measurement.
{"formula": "Ga2S3", "space_group": "Cc", "property": "relaxed structure and ground state", "method": {"name": "r²SCAN-L", "program": "VASP 6.6.1", "in_general": "The crystal is relaxed with density functional theory in VASP, a plane-wave PAW code, using r²SCAN-L, a meta-GGA functional that takes the density's Laplacian in place of the orbitals' kinetic energy, with spin. DFT starts from a learned potential's guess (PET-MAD or PET-OMat) where that lies near the starting structure, and from the starting structure too where the guess goes far. A few collinear magnetic orders are tried wherever a moment survives, and the relaxation keeps the starting symmetry unless such an order lowers it. All this is at 0 K, for perfectly ordered crystals, without zero-point energy, spin–orbit coupling, a Hubbard U or long-range dispersion forces. VASP gives the energies, forces and stresses, and our own optimiser moves the atoms and the cell, with the stress corrected for the finite cutoff. With moments it converges badly in VASP at these settings. In our tests on 16 small magnets a tenth of its runs failed, and only four crystals had a result after four or more hours on 16 CPUs. Four elements that it doesn't take here converged in it to energies that seem too low by over 0.1 eV per atom, and a compound could do the same.", "caveats": ["In our tests this functional took one or more elements, which it isn't run on, to energies that seem too low by over 0.1 eV per atom. A compound could do the same."]}, "values": {"volume_Å3_per_atom": 21.98, "density_g_per_cm3": 3.56, "formation_energy_eV_per_atom": -0.777, "band_gap_eV": 2.04, "least_direct_gap_eV": 2.04, "magnetic_order": "none"}, "structure": {"cell": {"a": 11.249, "b": 6.457, "c": 7.066, "beta": 121.09}, "sites": [["Ga", "4a", 0, 0.0656, 0], ["Ga", "4a", 0.1588, 0.403, 0.4896], ["S", "4a", 0.0288, 0.4131, 0.1065], ["S", "4a", 0.2029, 0.0897, 0.635], ["S", "4a", 0.3627, 0.4102, 0.1163]], "relaxed_in": "r²SCAN-L", "starting_structure": "a measured one from the Crystallography Open Database", "before_relaxation": {"space_group": "Cc", "cell": {"a": 11.107, "b": 6.395, "c": 7.021, "beta": 121.17}, "sites": [["Ga", "4a", 0, 0.0679, 0], ["Ga", "4a", 0.1581, 0.4023, 0.4905], ["S", "4a", 0.0262, 0.416, 0.1072], ["S", "4a", 0.2053, 0.0861, 0.6318], ["S", "4a", 0.3625, 0.4075, 0.1157]]}}, "measured": ["Measured at 294 K: a = 11.107 Å, b = 6.395 Å, c = 7.021 Å and β = 121.17° (Zeitschrift für Kristallographie - New Crystal Structures 216, 327, 2001; COD 8101056). The relaxed volume is 3.0% larger. In the measured cell, the relaxed fractional coordinates put every atom within 0.05 Å of its measured place."], "notes_on_the_results": {"notes": ["Relaxed Ga₂S₃: space group Cc, 10 atoms in the primitive cell, 21.98 Å³ per atom, 3.56 g/cm³", "Neighbours: Ga1 has 4 S at 2.21 to 2.34 Å [GaS₄ tetrahedron, angles 102 to 117°]. Ga2 has 4 S (1 at 2.21, 2 at 2.32 and 1 at 2.34 Å) [GaS₄ tetrahedron, angles 105 to 115°]. S1 has 3 Ga (1 at 2.32 and 2 at 2.34 Å). S2 has 2 Ga at 2.21 Å (106° apart). S3 has 3 Ga (2 at 2.32 and 1 at 2.33 Å). The shortest Ga–Ga distance is 3.53 Å.", "Formation energy: −0.777 eV per atom, from α-Ga (space group Cmce) and orthorhombic S₈ (space group Fddd).", "Magnetism: no moments survive from a start with parallel spins.", "Band gap (r²SCAN-L): 2.04 eV, direct, at Γ."]}, "run_times": {"this_calculation": ["VASP, r²SCAN-L single point (10 atoms, 3×3×3 k-mesh, spin-polarised, light settings): 1.8 min on 4 vCPUs (Intel Xeon).", "VASP, r²SCAN-L single point (10 atoms, 100 k-points): 2.1 min on 16 vCPUs (AMD EPYC).", "The learned potential PET-OMat, finite-difference Hessian to precondition DFT's relaxation (10 atoms): 9 s on 4 vCPUs (Intel Xeon).", "VASP, r²SCAN-L relaxation (10 atoms, 3×3×3 k-mesh, 3 steps): 2.9 min on 16 vCPUs (AMD EPYC).", "VASP, r²SCAN-L single point with band energies (10 atoms, 48 k-points, bands at 122 k-points): 2.8 min on 16 vCPUs (AMD EPYC).", "Together these used 2.2 vCPU-hours."]}}